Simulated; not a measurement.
{"formula": "Ca2PdPt4Si3", "space_group": "P-4m2", "property": "relaxed structure and formation energy", "method": {"name": "r²SCAN", "program": "our DFT code", "known_error": "On alloys and other crystals with few anions or none in our tests, it missed measured formation enthalpies by 0.05 eV per atom and volumes by 1.5% on average. Its competing phases and elements may have used any of our builds. Put on one zero, their energies agreed within 0.13 meV per atom in nine of ten, but about one magnetic run in fifty ended in another state."}, "notes": ["A learned potential took the relaxation's first steps, and DFT finished it. No distortion of lower symmetry was looked for, except any that an order of spins or orbitals brings, so the crystal may be unstable against one.", "The values with spin–orbit coupling rest on a further run, with no atom moved. All the others leave it out. In our tests on six compounds, our DFT code and VASP differed by 0.01 eV per atom on average in the coupling's effect on the formation energy.", "The hull is built from a list of measured and predicted phases of these elements, in the same method. Most of those were relaxed by a learned potential and then loosely by DFT, which in a few left the potential's cell as it was.", "In our tests the cohesive energies of 22 transition metals missed by 0.4 eV per atom on average, and a compound carries its elements' errors in proportion.", "The states at the Fermi level are averaged over about 0.1 eV.", "A label such as Pt1 counts that element's sites, in the structure's order.", "The formation energy is relative to fcc Ca, fcc Pd (ferromagnetic in r²SCAN, unlike the real metal; the moments lower that metal by about 10 meV per Pd atom), fcc Pt and diamond Si.", "Our list of phases has no other structure of this formula, so none was compared."], "values": {"formation_energy_eV_per_atom": -0.912, "energy_above_hull_meV_per_atom": 93, "cohesive_energy_eV_per_atom": 5.41, "band_gap_eV": 0.0, "states_at_fermi_level_per_eV_per_atom": 0.55, "unenhanced_sommerfeld_coefficient_mJ_per_K2_per_mol_of_atoms": 1.29, "density_g_per_cm3": 9.87, "volume_Å3_per_atom": 17.68, "magnetic_order": "none", "formation_energy_with_spin_orbit_eV_per_atom": -0.893, "band_gap_with_spin_orbit_eV": 0.0, "states_at_fermi_level_with_spin_orbit_per_eV_per_atom": 0.55, "dimensions_of_bonding": 3, "is_polar": false, "nearest_neighbours_Å": {"Pt–Si": 2.3, "Pd–Pt": 2.61, "Ca–Pt": 3.04}, "neighbours": {"Ca": "8 Pt (4 at 3.04 and 4 at 3.40 Å), 6 Si (4 at 3.19 and 2 at 3.29 Å) and 2 Pd at 3.29 Å", "Pd": "4 Pt at 2.61 Å, 4 Si at 2.89 Å and 4 Ca at 3.29 Å [distorted cuboctahedron]", "Pt1 and Pt2": "4 Si at 2.46 Å, 4 Pt at 2.89 Å and 4 Ca at 3.40 Å", "Pt3": "3 Si (1 at 2.30 and 2 at 2.61 Å), 2 Pd at 2.61 Å and 4 Ca at 3.04 Å", "Si1": "4 Pt at 2.61 Å, 4 Pd at 2.89 Å and 4 Ca at 3.29 Å [distorted cuboctahedron]", "Si2": "5 Pt (1 at 2.30 and 4 at 2.46 Å) and 4 Ca at 3.19 Å"}, "shortest_distances_of_other_pairs_Å": {"Si–Si": 3.98}, "lowest_mixture_of_other_formulas": [{"formula": "CaPt2Si", "space_group": "Cmcm", "share_of_atoms": 0.6, "formation_energy_eV_per_atom": -1.082, "structure_is_from": "our own calculations"}, {"formula": "CaPt2Si2", "space_group": "P4/nmm", "share_of_atoms": 0.25, "formation_energy_eV_per_atom": -1.013, "structure_is_by_analogy": true}, {"formula": "Pd2Si", "space_group": "P-62m", "share_of_atoms": 0.15, "formation_energy_eV_per_atom": -0.683, "structure_is_from": "the Materials Project"}], "energy_above_that_mixture_meV_per_atom": 93}, "structure": {"cell": {"a": 4.086, "c": 10.593}, "sites": [["Ca", "2g", 0, 0.5, 0.2438], ["Pd", "1a", 0, 0, 0], ["Pt", "1c", 0.5, 0.5, 0.5], ["Pt", "1d", 0, 0, 0.5], ["Pt", "2g", 0, 0.5, 0.8459], ["Si", "1b", 0.5, 0.5, 0], ["Si", "2g", 0, 0.5, 0.629]], "relaxed_in": "r²SCAN", "before_relaxation": {"source": "a calculated one from the Alexandria database", "space_group": "P-4m2", "cell": {"a": 4.199, "c": 10.318}, "sites": [["Ca", "2g", 0, 0.5, 0.243], ["Pd", "1a", 0, 0, 0], ["Pt", "1c", 0.5, 0.5, 0.5], ["Pt", "1d", 0, 0, 0.5], ["Pt", "2g", 0, 0.5, 0.8485], ["Si", "1b", 0.5, 0.5, 0], ["Si", "2g", 0, 0.5, 0.6248]]}}, "notes_on_the_results": {"notes": ["No lower state came from starting with parallel or opposed spins."]}, "run_times": {"relaxation_and_ground_state": ["The learned potential PET-MAD, first guess at the structure, which DFT may not use (10 atoms): 19 s on 4 vCPUs (Intel Xeon).", "Our DFT code, r²SCAN single point, 9 runs (10 atoms): from 9 s (64 k-points, spin-polarised) to 44 s (486 k-points) on 4 vCPUs, summing to 3.4 min.", "Our DFT code, r²SCAN single point, 3 runs (20 atoms, spin-polarised, light settings): from 19 s (128 k-points) to 30 s (98 k-points) on 16 vCPUs, summing to 76 s.", "Our DFT code, r²SCAN relaxation (10 atoms, 256 k-points, 6 steps): 35 s on 16 vCPUs (Intel Xeon).", "Our DFT code, r²SCAN single point with band energies (10 atoms, 256 k-points, bands at 126 k-points): 19 s on 16 vCPUs (Intel Xeon).", "Our DFT code, r²SCAN single point with density of states (10 atoms, 147 k-points, 1,176-point k-mesh for the density of states): 33 s on 4 vCPUs (Intel Xeon).", "Our DFT code, r²SCAN+SOC single point with density of states (10 atoms, 147 k-points, 1,176-point k-mesh for the density of states): 75 s on 16 vCPUs (Intel Xeon).", "Together these used 72 vCPU-minutes."]}}